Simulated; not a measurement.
{"formula": "NaSbPo2", "space_group": "C2/c", "property": "Mössbauer parameters", "of": {"nucleus": "121Sb"}, "method": {"name": "r²SCAN+rVV10", "program": "dft", "known_error": "These runs use's own PAW data, which differ from the ground state's."}, "notes": ["The parameters are for atoms at rest. Velocities are for the γ ray of 37.13 keV. The coupling is eQVzz, for the ground level's tabulated quadrupole moment Q of −543 mb (Stone, IAEA, INDC(NDS)-0833, 2021).", "Spin–orbit coupling is left out, which can move the gradients at and beside Sb and Po. In our tests it moved some heavy elements' by next to nothing, and Bi's in Bi₂Se₃ by over half.", "Where the asymmetry is near 1, the signs and Vzz's axis say little.", "The remaining notes are on the crystal's structure and ground state.", "Nearly all the compounds of Po from which the hull is built are copies of like elements' compounds, so a missing competing phase is likelier than usual."], "caution": "The crystal's structure or ground state is in some doubt; see the notes after the results.", "values": {"sites": {"Sb": {"isomer_shift_mm_per_s": -4.5, "quadrupole_coupling_mm_per_s": -5.1, "Vzz_1e21_V_per_m2": 11.6, "asymmetry": 0.81, "Vzz_axis": "towards a neighbouring Po"}}}, "structure": {"cell": {"a": 8.842, "b": 9.338, "c": 7.907, "beta": 123.39}, "sites": [["Na", "4e", 0, 0.1508, 0.25], ["Sb", "4e", 0, 0.5948, 0.25], ["Po", "8f", 0.2485, 0.3956, 0.2338]], "relaxed_in": "r²SCAN+rVV10", "starting_structure": "a guess, made by putting other elements into another crystal's structure, with its cell estimated from like compounds, by learned potentials and a fit to DFT's volumes"}, "ground_state": {"method": "r²SCAN+rVV10", "program": "dft", "energy_above_hull_meV_per_atom": 7, "magnetic_order": "none"}, "notes_on_the_results": {"notes": ["By Löwdin's projections in the DFT code, Sb's valence shell holds 1.87 s and 2.90 p electrons, of which the p orbital along the axis of Vzz holds 0.92 electrons, and the two across it 0.99 each on average. These counts move charge from anions to cations, so they compare only between sites with like neighbours, and to about 0.03 electron. In our tests an imbalance of under 0.2 electron followed the gradient poorly. In a few test crystals an s electron was worth about −19 mm/s of shift, and a p electron +1.", "The isomer shift is against InSb, from the density at the nucleus by a straight line that is fitted to the measured shifts of 16 sites. How well it ranks similar crystals hasn't been tested.", "The remaining notes are on the crystal's structure and ground state.", "The ground state's bands, in r²SCAN+rVV10, touch or overlap only slightly, and that functional can close a real gap."]}, "run_times": {"this_property": ["r²SCAN+rVV10 single point with electric field gradients (8 atoms, 1,568 k-points): 95 s on 16 vCPUs (Intel Xeon).", "r²SCAN+rVV10 single point with electric field gradients on a coarser k-mesh as a check (8 atoms, 800 k-points): 87 s on 4 vCPUs (Intel Xeon).", "r²SCAN+rVV10 single point (8 atoms, 147 k-points): 61 s on 4 vCPUs (Intel Xeon).", "Together these used 35 vCPU-minutes."]}}